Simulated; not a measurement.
{"formula": "Sr3Ta2O8", "space_group": "R-3m", "property": "dielectric response", "method": {"name": "r²SCAN perturbation theory, at 0 K", "program": "dft"}, "notes": ["The indices and the reflectance, at normal incidence, hold well below the gap and above the vibrations, and the polarisability is by Clausius and Mossotti's relation. A single permittivity is a mean over directions, and the single index and the reflectance follow from the mean electronic permittivity. The principal indices are listed lowest first, and the birefringence is their spread.", "Tensors have x along a and y in the plane of a and b, and a Born tensor is that of the atom at its site's listed position, with a row for each direction of the field. An element's sites are numbered in the structure's order.", "The listed frequencies are harmonic, at Γ and transverse, with each degenerate set given once, and a negative one is imaginary. Stability away from Γ wasn't calculated.", "The values leave out spin–orbit coupling.", "The remaining notes are on the crystal's structure and ground state.", "In a wide-gap oxide of Ti, V, Nb, Ta, Mo or W, the gap in r²SCAN is typically 0 to 15% below the measured edge of absorption, by our tests."], "values": {"static_permittivity": null, "electronic_permittivity": 3.33, "ionic_permittivity": null, "refractive_index": 1.83, "principal_refractive_indices": [1.815, 1.815, 1.848], "birefringence": 0.033, "reflectance_below_the_gap": 0.085, "electronic_polarisability_Å3_per_formula_unit": 21.4, "static_permittivity_tensor": null, "electronic_permittivity_tensor": [[3.29, 0, 0], [0, 3.29, 0], [0, 0, 3.42]], "born_charges_e": [{"site": "Sr1", "mean": 2.6, "tensor": [[2.68, 0, 0], [0, 2.68, 0], [0, 0, 2.43]]}, {"site": "Sr2", "mean": 2.79, "tensor": [[2.51, 0, 0], [0, 2.51, 0], [0, 0, 3.35]]}, {"site": "Ta", "mean": 3.67, "tensor": [[3.59, 0, 0], [0, 3.59, 0], [0, 0, 3.85]]}, {"site": "O1", "mean": -1.89, "tensor": [[-1.16, 0, 0], [0, -1.16, 0], [0, 0, -3.34]]}, {"site": "O2", "mean": -1.96, "tensor": [[-2.52, 0.74, 0.49], [0.74, -1.67, -0.28], [0.51, -0.29, -1.69]]}], "infrared_active_frequencies_cm-1": [-30, 58, 139, 165, 205, 257, 297, 343, 728, 782, 902], "permittivity_that_each_adds": null, "other_optical_frequencies_cm-1": [-101, 14, 69, 104, 111, 136, 193, 289, 324, 396, 725, 780, 897], "highest_polar_longitudinal_frequency_cm-1": 916}, "structure": {"cell": {"a": 5.939, "c": 20.08}, "sites": [["Sr", "3a", 0, 0, 0], ["Sr", "6c", 0, 0, 0.1941], ["Ta", "6c", 0, 0, 0.4039], ["O", "6c", 0, 0, 0.3127], ["O", "18h", 0.1631, 0.8369, 0.1007]], "relaxed_in": "r²SCAN", "starting_structure": "a calculated one from the Alexandria database"}, "ground_state": {"method": "r²SCAN", "program": "dft", "energy_above_hull_meV_per_atom": 95, "magnetic_order": "none"}, "notes_on_the_results": {"notes": ["The static permittivity is too unsure to count as a result. A vibration at Γ is imaginary, at 101i cm⁻¹, so in r²SCAN the crystal would distort, unless zero-point motion or heat holds it. The ions' response holds only at a minimum. Moving the atoms along the vibration at 101i cm⁻¹ would lower the space group to R-3. From the electrons and the real vibrations alone, the static permittivity would be 35.5 in the plane of a and b and 8.52 along c, with a mean of 26.5. That leaves out a polar vibration that came out imaginary or at zero, so a real crystal's value may be far higher for a field along that vibration's dipole.", "The lowest optical vibration's kinetic energy is 100% O, and the highest one's 99% O.", "By site, the lowest vibration's kinetic energy is 100% O2.", "The structure's symmetry forbids piezoelectricity.", "The remaining notes are on the crystal's structure and ground state.", "Another structure of this formula, one from the Materials Project in space group C2/c, lies 27 meV per atom below the crystal."], "on_the_method": {"known_error": "In our tests against measurements, in r²SCAN, electronic permittivities under 5, in transition metals' compounds, were typically 10% off (4 crystals)."}}, "run_times": {"this_property": ["r²SCAN DFPT Γ-point phonons, permittivity and Born charges with their ground state (13 atoms, 4×4×4 k-mesh, further k-points of its own for the field's response): 16 s on 16 vCPUs (AMD EPYC)."]}}